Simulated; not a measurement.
{"formula": "V2Se3", "space_group": "C2/m", "property": "relaxed structure and formation energy", "method": {"name": "r²SCAN+rVV10", "program": "dft", "known_error": "On layered crystals in our tests, it missed measured formation enthalpies by 0.08 eV per atom and volumes by 1.9% on average. Its competing phases and elements may have used any of our builds. Put on one zero, their energies agreed within 0.13 meV per atom in nine of ten, but about one magnetic run in fifty ended in another state."}, "notes": ["A learned potential took the relaxation's first steps, and DFT finished it. No distortion of lower symmetry was looked for, except any that an order of spins or orbitals brings, so the crystal may be unstable against one.", "The hull is built from a list of measured and predicted phases of these elements, in the same method. Most of those were relaxed by a learned potential and then loosely by DFT, which in a few left the potential's cell as it was.", "In our tests the cohesive energies of 22 transition metals missed by 0.4 eV per atom on average, and a compound carries its elements' errors in proportion.", "A label such as V1 counts that element's sites, in the structure's order.", "The formation energy is relative to bcc V and trigonal Se.", "Its gap is called direct or indirect in the zone of the magnetic cell, which is twice as large as the crystal's primitive cell and folds its bands.", "Without a U, the gap in r²SCAN+rVV10 of a compound with moments on an open d shell can be several times too narrow.", "r²SCAN+rVV10 can choose the wrong magnetic order, or give one to a crystal that really has none."], "values": {"formation_energy_eV_per_atom": -0.853, "energy_above_hull_meV_per_atom": 158, "cohesive_energy_eV_per_atom": 4.45, "band_gap_eV": 0.37, "gap_is_direct": false, "least_direct_gap_eV": 0.39, "density_g_per_cm3": 5.57, "volume_Å3_per_atom": 20.2, "magnetic_order": "antiferromagnetic", "kind_of_order_is_decided_in_this_method": true, "net_moment_μB_per_formula_unit": 0.0, "dimensions_of_bonding": 2, "is_polar": false, "nearest_neighbours_Å": {"V–Se": 2.45}, "neighbours": {"V1": "6 Se (1 at 2.49, 1 at 2.51 and 4 at 2.58 Å) and 5 V (1 at 2.62, 2 at 2.98 and 2 at 3.24 Å) [VSe₆ trigonal prism]", "V2": "5 Se (2 at 2.45, 1 at 2.46 and 2 at 2.47 Å) and 6 V (2 at 2.78, 2 at 2.98 and 2 at 3.24 Å)", "Se1": "4 V (1 at 2.46, 2 at 2.47 and 1 at 2.51 Å)", "Se2": "3 V (2 at 2.45 and 1 at 2.49 Å)", "Se3": "4 V at 2.58 Å"}, "lowest_mixture_of_other_formulas": [{"formula": "V5Se8", "space_group": "C2/m", "share_of_atoms": 0.65, "formation_energy_eV_per_atom": -0.987, "structure_is_from": "the Materials Project"}, {"formula": "V3Se4", "space_group": "C2/m", "share_of_atoms": 0.35, "formation_energy_eV_per_atom": -1.055, "structure_is_from": "the Materials Project"}], "energy_above_that_mixture_meV_per_atom": 158}, "structure": {"cell": {"a": 13.128, "b": 3.243, "c": 11.438, "beta": 123.93}, "sites": [["V", "4i", 0.0824, 0, 0.1363], ["V", "4i", 0.2584, 0, 0.6038], ["Se", "4i", 0.0831, 0, 0.356], ["Se", "4i", 0.3103, 0, 0.2938], ["Se", "4i", 0.398, 0, 0.0257]], "relaxed_in": "r²SCAN+rVV10", "before_relaxation": {"source": "a calculated one, made by putting other elements into a structure from the Materials Project or the Crystallography Open Database and relaxing it with the learned potential PET-OMat", "space_group": "C2/m", "cell": {"a": 15.007, "b": 3.2, "c": 12.005, "beta": 128.27}, "sites": [["V", "4i", 0.0802, 0, 0.1359], ["V", "4i", 0.2648, 0, 0.6055], ["Se", "4i", 0.0904, 0, 0.354], ["Se", "4i", 0.2913, 0, 0.2914], ["Se", "4i", 0.4099, 0, 0.0235]]}}, "notes_on_the_results": {"notes": ["Through its 6 Se, V1 shares a face with 1 V, edges with 6 V, and a corner with 1 V (V–Se–V 129°). Through its 5 Se, V2 shares edges with 6 V, and a corner with 1 V (V–Se–V 129°).", "The strongest bonds, judged by their lengths, form layers, and the shortest contact between those is Se–Se at 3.62 Å.", "Another structure of this formula, one built by analogy in space group P-1, lies 151 meV per atom below the crystal. That structure has a formation energy of −1.004 eV per atom and 19.9 Å³ per atom, and is listed with 20 atoms in its primitive cell. On its own mesh of k-points, that structure's gap is zero in r²SCAN+rVV10 (a full calculation may find another magnetic order, and a gap that differs by about 1 eV).", "In its magnetic order, a distortion strains the crystal by up to 0.3% and shifts atoms by up to 0.04 Å, which is averaged out in the structure that is given. Before that averaging, V2 has 5 Se at 2.42 to 2.48 Å."]}, "run_times": {"relaxation_and_ground_state": ["The learned potential PET-OMat, first guess at the structure, which DFT may not use (10 atoms): 7 s on 4 vCPUs (Intel Xeon).", "r²SCAN+rVV10 single point, 21 runs (spin-polarised): from 14 s to 2.1 min (both of those: 10 atoms, 240 k-points, light settings) on 4 vCPUs, summing to 21 min.", "r²SCAN+rVV10 single point (10 atoms, 240 k-points, light settings): 6 s on 16 vCPUs (AMD EPYC).", "r²SCAN+rVV10 single point (20 atoms, 120 k-points, spin-polarised, light settings): 3 s on one H100 GPU.", "r²SCAN+rVV10 relaxation, 3 runs (spin-polarised): from 37 s (10 atoms, 225 k-points, 9 steps) to 76 s (20 atoms, 60 k-points, 9 steps) on 16 vCPUs, summing to 2.7 min.", "r²SCAN+rVV10 relaxation (10 atoms, 225 k-points, spin-polarised, 4 steps): 1.9 min on 4 vCPUs (Intel Xeon Platinum 8488C).", "r²SCAN+rVV10 relaxation, 3 runs (spin-polarised): from 4 s (10 atoms, 525 k-points, 2 steps) to 6 s (20 atoms, 60 k-points, 9 steps) on one H100 GPU, summing to 15 s.", "r²SCAN+rVV10 single point, 5 runs (spin-polarised, light settings): from 9 s (10 atoms, 240 k-points) to 2.1 min (20 atoms, 120 k-points) on one H100 GPU, summing to 7.0 min.", "r²SCAN+rVV10 single point, 5 runs (spin-polarised, light settings): from 91 s (10 atoms, 240 k-points) to 5.7 min (20 atoms, 120 k-points) on 16 vCPUs, summing to 21 min.", "r²SCAN+rVV10 single point (10 atoms, 240 k-points, spin-polarised, light settings): 6.3 min on 4 vCPUs (AMD EPYC 7R43).", "r²SCAN+rVV10 single point, with its SCF unconverged, 5 runs (spin-polarised, light settings): from 10 min (10 atoms, 240 k-points) to 25 min (20 atoms, 120 k-points) on 4 vCPUs (Intel Xeon), summing to 98 min.", "r²SCAN+rVV10 single point with band energies (20 atoms, 108 k-points, bands at 165 k-points, spin-polarised): 2.0 min on 16 vCPUs (Intel Xeon).", "r²SCAN+rVV10 single point with band energies, 2 runs (20 atoms, 108 k-points, spin-polarised): 4 s (bands at 15 k-points) and 4 s (bands at 31 k-points) on one H100 GPU.", "Together these used 15 vCPU-hours and 7.5 min of an H100."]}}